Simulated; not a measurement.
{"formula": "Ti5VGa2", "space_group": "P-4m2", "property": "altermagnetism and spin splitting", "method": {"name": "r²SCAN", "program": "dft", "known_error": "Its classing of a given order agreed with a second analysis for all 137 antiferromagnets in our tests, so it is as sure as the calculated order and structure."}, "notes": ["The remaining notes are on the crystal's structure and ground state.", "r²SCAN can give a metal moments that are too large, or that the real one lacks, and can choose the wrong order."], "caution": "The crystal's structure or ground state is in some doubt; see the notes after the results.", "structure": {"cell": {"a": 5.029, "c": 5.028}, "sites": [["Ti", "1a", 0, 0, 0], ["Ti", "4k", 0.2485, 0.5, 0.2559], ["V", "1d", 0, 0, 0.5], ["Ga", "2g", 0, 0.5, 0.7502]], "relaxed_in": "r²SCAN", "starting_structure": "a calculated one from the Open Quantum Materials Database"}, "values": {"is_altermagnet": false, "largest_spin_moment_within_a_sphere_μB": 1.51}, "ground_state": {"method": "r²SCAN", "program": "dft", "energy_above_hull_meV_per_atom": 33, "magnetic_order": "antiferromagnetic"}, "notes_on_the_results": {"notes": ["In the calculated order, spins are opposed in 1/3 of the V–V pairs at 5.03 Å and in 2/3 at 7.11 Å. The real crystal's pattern can be another.", "It isn't an altermagnet, since a translation takes one spin's atoms to the other's, which makes the two spins' bands the same at every k-point. None of the orders that were searched is one.", "The remaining notes are on the crystal's structure and ground state.", "In its magnetic order, a distortion strains the crystal by up to 0.4%, which is averaged out in the structure that is given."]}}